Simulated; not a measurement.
{"material": "amorphous Ti₀.₇Hf₀.₃O₂ on GaN", "family": "amorphous insulators on GaN and silicon carbide", "design": {"channel": "GaN", "host": "Ti", "guest": "Hf", "share": 0.3, "nitrogen": 0}, "what": "one cell of amorphous Ti₀.₇Hf₀.₃O₂", "formula": "Hf10Ti24O68", "method": "Quenched from the melt with the learned potential PET-MAD, which also gave the vibrations, and relaxed with its cell in r²SCAN (our DFT code). The gap with vibrations is from one snapshot, so its difference from the gap at rest is noisy. A gap is at Γ. It passes over one filled level for every 20 anions, and up to as many empty ones that are spread over fewer than ten atoms. The number of empty levels that are passed over is 1 in r²SCAN, 1 in HSE06, and in dielectric-dependent PBE0 1 at rest and 3 in the snapshot. So those four gaps may not all end on the same level. With 1 empty level passed over in each, and the same filled ones, the gaps would be 3.46, 4.64, 5.19 and 4.90 eV. Our DFT code is version 0.2.0, and VASP is version 6.6.1, in our patched build r10. PET-MAD gives forces in two ways, as the gradient of its energy and by a quicker direct prediction, which needn't agree with it. This cell was quenched with the gradient, and the glasses in the method's own check against measurements with the direct forces. The optical permittivity is from r²SCAN in VASP.", "check_against_measurements": {"summary": "Barriers for holes were compared with 18 photoemission values from three groups, mostly of simple oxides on GaN. A change of insulator within one group's values was 0.63 eV off, against 1.03 eV for predicting no change, but among the metal oxides alone it was hardly better than predicting no change. Barriers for electrons failed the same check (1.6 eV off, no better than no change), and oxynitrides, the interface's own dipole and the other properties are unchecked.", "properties": {"barrier for holes": {"bar": "missed, with an error in a change of 0.63 eV, where 0.5 was allowed and predicting no change gives 1.03", "least_change_taken_as_resolved": "0.65 eV"}}, "failed": {"barrier for electrons": "an error in a change of 1.63 eV, against a bar of 0.50 and 1.60 for predicting no change"}}, "known_limit": "Against 12 measured cases on GaN and SiC, ten of this method's conduction edges were within about 0.8 eV, as often high as low. MgO's was about 3 eV too low, and that of an oxide of Al and Ti 1.5 eV too high. So a change in the barrier for electrons between insulators was no better than predicting none.", "caveats": ["By our own rule, a cell is partly crystallised if its cations' strongest Bragg peak is over half a perfect crystal's. Glassy ones have 0.15 to 0.4 of it, and some lie between.", "The hybrid's gaps of these glasses can miss those of real films by about 2 eV either way. Silica's is 9.9 eV against a measured 8.9 (Afanas'ev and Stesmans, 2000), and MgO's barriers on GaN are 2.3 eV for holes and 0.1 for electrons, against a measured 1.2 and 2.8 (Supardan and colleagues, 2019)."], "quench_ps": 14.1, "partly_crystallised": false, "density_g_cm3": 4.922, "optical_permittivity_zz": 4.41, "gap_ev": {"r2scan": 3.462, "hse06": 4.639, "dielectric_dependent_pbe0": 5.187, "dielectric_dependent_pbe0_with_vibrations": 5.024}, "cations": {"Hf": {"anions_around": 6.4, "median_bond_angstrom": 2.091}, "Ti": {"anions_around": 5.25, "median_bond_angstrom": 1.907}}, "largest_force_left_ev_angstrom": 0.039, "structure_from_learned_potential": {"lattice_angstrom": [[11.109, 0.0, 0.0], [0.0, 11.109, 0.0], [0.0, 0.0, 11.109]], "sites_fractional": [["O", 0.1715, 0.7261, 0.9798], ["Hf", 0.0874, 0.0913, 0.2643], ["Ti", 0.2334, 0.278, 0.3883], ["Ti", 0.7685, 0.2548, 0.8438], ["O", 0.6154, 0.696, 0.246], ["O", 0.1424, 0.4485, 0.7844], ["O", 0.9434, 0.7949, 0.925], ["Ti", 0.4319, 0.5094, 0.0417], ["Hf", 0.5283, 0.852, 0.9008], ["Ti", 0.4838, 0.892, 0.6035], ["O", 0.3866, 0.2078, 0.0126], ["O", 0.2063, 0.2463, 0.211], ["Ti", 0.9937, 0.1574, 0.956], ["Ti", 0.2395, 0.8364, 0.109], ["O", 0.1416, 0.5944, 0.5061], ["O", 0.6584, 0.7132, 0.8103], ["O", 0.4515, 0.4014, 0.1704], ["O", 0.9839, 0.9649, 0.339], ["Ti", 0.1798, 0.4749, 0.6204], ["O", 0.885, 0.7035, 0.1368], ["Ti", 0.8964, 0.8931, 0.4499], ["Hf", 0.3317, 0.941, 0.3841], ["O", 0.8346, 0.8884, 0.7351], ["O", 0.6294, 0.1786, 0.1288], ["O", 0.5184, 0.945, 0.2149], ["O", 0.5658, 0.2676, 0.6189], ["O", 0.5974, 0.9919, 0.6462], ["O", 0.7693, 0.4191, 0.7755], ["O", 0.3842, 0.5939, 0.8849], ["Ti", 0.5432, 0.1657, 0.9937], ["O", 0.5156, 0.7124, 0.5841], ["O", 0.7844, 0.1435, 0.73], ["Ti", 0.967, 0.2922, 0.5201], ["O", 0.5069, 0.8654, 0.4254], ["O", 0.2667, 0.453, 0.0086], ["O", 0.4254, 0.8186, 0.7568], ["O", 0.9618, 0.732, 0.4785], ["Ti", 0.7891, 0.1408, 0.1471], ["O", 0.6177, 0.7763, 0.0394], ["O", 0.2245, 0.6436, 0.7181], ["O", 0.6126, 0.0932, 0.4081], ["O", 0.1732, 0.3379, 0.5353], ["Ti", 0.428, 0.4541, 0.3255], ["O", 0.5497, 0.5042, 0.7135], ["O", 0.1415, 0.2271, 0.969], ["O", 0.2558, 0.117, 0.3943], ["Hf", 0.6819, 0.1391, 0.5672], ["O", 0.2587, 0.4655, 0.3195], ["O", 0.4095, 0.6324, 0.1278], ["Hf", 0.2418, 0.6501, 0.348], ["O", 0.9832, 0.1076, 0.1165], ["O", 0.9364, 0.3056, 0.8801], ["Ti", 0.6418, 0.9588, 0.3295], ["O", 0.8128, 0.1526, 0.9762], ["O", 0.3995, 0.3259, 0.432], ["O", 0.1476, 0.8533, 0.7544], ["O", 0.9772, 0.442, 0.6269], ["O", 0.5611, 0.0198, 0.9201], ["O", 0.0506, 0.2337, 0.3795], ["Ti", 0.2558, 0.2892, 0.061], ["O", 0.8139, 0.5872, 0.9181], ["O", 0.2129, 0.9635, 0.2344], ["O", 0.1656, 0.9503, 0.0176], ["O", 0.7655, 0.0023, 0.2278], ["O", 0.0028, 0.0343, 0.8454], ["Ti", 0.0267, 0.6406, 0.0947], ["Ti", 0.8853, 0.424, 0.2545], ["Ti", 0.5017, 0.4018, 0.5704], ["Ti", 0.2068, 0.5727, 0.8885], ["O", 0.571, 0.4799, 0.4425], ["O", 0.9255, 0.4627, 0.4101], ["Hf", 0.7263, 0.635, 0.0979], ["Ti", 0.6634, 0.5404, 0.8359], ["O", 0.942, 0.6523, 0.7057], ["Hf", 0.4121, 0.634, 0.7102], ["O", 0.1412, 0.7082, 0.2033], ["Hf", 0.9483, 0.4748, 0.8119], ["O", 0.751, 0.4974, 0.207], ["O", 0.3942, 0.8443, 0.028], ["Hf", 0.6063, 0.679, 0.4328], ["O", 0.6135, 0.2759, 0.8945], ["O", 0.0181, 0.9235, 0.5794], ["Ti", 0.9056, 0.5807, 0.5296], ["O", 0.0453, 0.5531, 0.9466], ["O", 0.8272, 0.0219, 0.5339], ["O", 0.2261, 0.8041, 0.4602], ["O", 0.8131, 0.2625, 0.5092], ["O", 0.7521, 0.6104, 0.5242], ["O", 0.8484, 0.2679, 0.2292], ["Ti", 0.494, 0.7903, 0.1674], ["O", 0.7366, 0.8325, 0.4097], ["O", 0.3553, 0.9745, 0.5607], ["O", 0.0025, 0.1735, 0.6305], ["Ti", 0.8382, 0.7511, 0.805], ["Ti", 0.9296, 0.0343, 0.6737], ["Hf", 0.1116, 0.7659, 0.5999], ["O", 0.0068, 0.4947, 0.1677], ["O", 0.3504, 0.4813, 0.6137], ["O", 0.343, 0.7958, 0.2566], ["O", 0.5985, 0.5258, 0.9874], ["O", 0.418, 0.6184, 0.377], ["Ti", 0.0824, 0.8788, 0.8948]]}, "structure_after_r2scan": {"lattice_angstrom": [[10.991, -0.089, 0.349], [-0.089, 11.045, -0.304], [0.349, -0.304, 11.196]], "sites_fractional": [["O", 0.1872, 0.6934, 0.0194], ["Hf", 0.0818, 0.0728, 0.2344], ["Ti", 0.2488, 0.2575, 0.3747], ["Ti", 0.7576, 0.2632, 0.849], ["O", 0.6293, 0.7192, 0.2513], ["O", 0.1367, 0.4455, 0.7783], ["O", 0.9031, 0.8285, 0.9371], ["Ti", 0.4362, 0.5058, 0.02], ["Hf", 0.5135, 0.8339, 0.9105], ["Ti", 0.4883, 0.8992, 0.6117], ["O", 0.3677, 0.168, 0.9921], ["O", 0.2222, 0.2197, 0.2049], ["Ti", 0.9826, 0.1905, 0.9644], ["Ti", 0.2289, 0.8244, 0.1358], ["O", 0.1388, 0.5952, 0.5214], ["O", 0.6537, 0.7202, 0.8071], ["O", 0.4218, 0.3755, 0.1221], ["O", 0.9771, 0.9565, 0.3246], ["Ti", 0.1833, 0.4727, 0.6197], ["O", 0.8942, 0.691, 0.1316], ["Ti", 0.9124, 0.892, 0.454], ["Hf", 0.3501, 0.9393, 0.3931], ["O", 0.8397, 0.897, 0.7305], ["O", 0.6021, 0.1689, 0.1328], ["O", 0.5035, 0.9391, 0.242], ["O", 0.5663, 0.2766, 0.5778], ["O", 0.6028, 0.0064, 0.6419], ["O", 0.7665, 0.4179, 0.7674], ["O", 0.3999, 0.6158, 0.8887], ["Ti", 0.5333, 0.151, 0.991], ["O", 0.5211, 0.7151, 0.5846], ["O", 0.7833, 0.1541, 0.73], ["Ti", 0.9884, 0.2813, 0.5208], ["O", 0.5206, 0.8611, 0.4363], ["O", 0.2743, 0.4473, 0.9791], ["O", 0.4237, 0.8246, 0.761], ["O", 0.9787, 0.738, 0.486], ["Ti", 0.7644, 0.1387, 0.1464], ["O", 0.6088, 0.7638, 0.0408], ["O", 0.2279, 0.6451, 0.7296], ["O", 0.6527, 0.0835, 0.3995], ["O", 0.178, 0.3405, 0.5172], ["Ti", 0.41, 0.4704, 0.2834], ["O", 0.5522, 0.5064, 0.7008], ["O", 0.1329, 0.2482, 0.9843], ["O", 0.3106, 0.1218, 0.4029], ["Hf", 0.6929, 0.1475, 0.563], ["O", 0.2484, 0.4748, 0.2901], ["O", 0.4402, 0.6022, 0.1492], ["Hf", 0.232, 0.6534, 0.3656], ["O", 0.9637, 0.1164, 0.1103], ["O", 0.922, 0.3277, 0.89], ["Ti", 0.6571, 0.9412, 0.3238], ["O", 0.7955, 0.1711, 0.9825], ["O", 0.4076, 0.3477, 0.3937], ["O", 0.1213, 0.8497, 0.7933], ["O", 0.979, 0.4446, 0.6181], ["O", 0.5655, 0.0002, 0.9258], ["O", 0.0677, 0.1997, 0.3768], ["Ti", 0.2723, 0.2836, 0.06], ["O", 0.811, 0.5999, 0.9046], ["O", 0.2208, 0.9598, 0.2575], ["O", 0.1249, 0.9324, 0.0645], ["O", 0.7531, 0.983, 0.1923], ["O", 0.9986, 0.0598, 0.8532], ["Ti", 0.0357, 0.6167, 0.1112], ["Ti", 0.8605, 0.4241, 0.25], ["Ti", 0.505, 0.4095, 0.5299], ["Ti", 0.207, 0.5713, 0.8927], ["O", 0.602, 0.4958, 0.4309], ["O", 0.9136, 0.4847, 0.3941], ["Hf", 0.731, 0.6363, 0.0854], ["Ti", 0.6597, 0.5419, 0.8164], ["O", 0.9512, 0.6633, 0.7099], ["Hf", 0.4163, 0.6357, 0.708], ["O", 0.1253, 0.7032, 0.2332], ["Hf", 0.9456, 0.4848, 0.8055], ["O", 0.735, 0.4957, 0.1851], ["O", 0.3845, 0.8358, 0.0504], ["Hf", 0.6249, 0.6824, 0.4373], ["O", 0.5951, 0.2654, 0.8914], ["O", 0.0373, 0.934, 0.5884], ["Ti", 0.9142, 0.5847, 0.5288], ["O", 0.0383, 0.5637, 0.9433], ["O", 0.8456, 0.027, 0.5392], ["O", 0.2363, 0.8043, 0.4828], ["O", 0.8317, 0.2641, 0.5075], ["O", 0.7621, 0.6307, 0.5439], ["O", 0.8197, 0.2661, 0.2419], ["Ti", 0.4936, 0.7829, 0.1789], ["O", 0.7572, 0.8334, 0.411], ["O", 0.3632, 0.9803, 0.57], ["O", 0.014, 0.1853, 0.6399], ["Ti", 0.8302, 0.7638, 0.8038], ["Ti", 0.9352, 0.0423, 0.6767], ["Hf", 0.1111, 0.7712, 0.6238], ["O", 0.9984, 0.4641, 0.1581], ["O", 0.3548, 0.4832, 0.605], ["O", 0.3369, 0.7793, 0.266], ["O", 0.603, 0.5147, 0.9703], ["O", 0.4107, 0.6091, 0.383], ["Ti", 0.0431, 0.9138, 0.9211]]}, "run_times": ["r²SCAN and HSE06 on the channel's crystal in our DFT code (4 atoms): 11 s on 16 vCPUs (Intel Xeon).", "melt and quench of the insulator on the channel with PET-MAD, 10 runs (285 atoms): 932 to 2,369 s each on 16 vCPUs (AMD EPYC, Intel Xeon).", "r²SCAN relaxation of the stack in our DFT code, 10 runs (375 atoms): 422 to 1,216 s each on 16 vCPUs (AMD EPYC, Intel Xeon).", "melt, quench and vibrations of the glass with PET-MAD, on its energy's gradient, 6 runs (102 atoms): 4,078 to 4,319 s each on 4 vCPUs (AMD EPYC).", "r²SCAN relaxation of the glass in our DFT code, 6 runs (102 atoms): 180 to 432 s each on 16 vCPUs (AMD EPYC).", "levels of the glass in our DFT code, once with HSE06 and twice with dielectric-dependent PBE0, 6 runs (102 atoms): 377 to 1,117 s each on 16 vCPUs (AMD EPYC, Intel Xeon)."]}